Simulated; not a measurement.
{"formula": "Ba3Al5", "space_group": "P6_3/mmc", "property": "phonon spectrum", "method": {"name": "harmonic phonons by finite displacements in r²SCAN", "program": "The DFT code for the forces and phonopy 4.13 for the interpolation, with our own scripts for the force constants and sums", "known_error": "In our tests on crystals that r²SCAN makes metals without moments, the entropy at 298 K was typically 2% from the measured one and at worst 13% too low (13 crystals), the highest optical frequency at Γ, without any longitudinal shift, typically 4% and at worst 14% (14), and the zone's boundary wasn't tested."}, "notes": ["The force constants are from frozen waves at 4 distinct wavevectors, on a superlattice that is at least 12 Å across. The softest waves were calculated again with more k-points.", "The electrons are smeared by 0.15 eV, which weakens any anomaly that comes from the Fermi surface.", "The sums over the modes are given whether or not the crystal survives to each temperature, and leave out anharmonicity, thermal expansion and the electrons' part.", "The k-points can move a metal's low modes far: in our tests a denser mesh raised one by half in one metal, and made a large imaginary one real in another.", "An instability that the Fermi surface causes between the calculated wavevectors could be missed, as could a weak one to a uniform strain.", "The Debye temperature is that of a Debye spectrum with the same mean frequency, and can lie far from the usual one, which rests on the sound waves.", "The dispersion's lines are in the reciprocal axes of the conventional cell, and run from Γ up to the wave that doubles the primitive cell. A point with * is interpolated, which is least sure for the lowest branches, and can make a real mode imaginary."], "structure": {"cell": {"a": 6.041, "c": 14.856}, "sites": [["Ba", "2a", 0, 0, 0], ["Ba", "4f", "1/3", "2/3", 0.126], ["Al", "4f", "1/3", "2/3", 0.616], ["Al", "6h", 0.8439, 0.6878, 0.25]], "relaxed_in": "r²SCAN", "starting_structure": "a calculated one from the Materials Project"}, "values": {"has_imaginary_modes": false, "highest_frequency_cm-1": 309, "optical_frequencies_at_gamma_cm-1": [36, 38, 44, 44, 53, 53, 67, 67, 74, 88, 88, 90, 90, 91, 95, 124, 134, 135, 135, 136, 136, 147, 157, 160, 160, 164, 164, 183, 183, 185, 185, 201, 201, 239, 239, 243, 243, 243, 243, 244, 244, 286, 288, 305, 309], "frequencies_at_zone_boundary_cm-1": {"A": [25, 25, 25, 25, 31, 31, 52, 52, 64, 64, 64, 64, 89, 89, 89, 89, 91, 91, 130, 130, 135, 135, 135, 135, 153, 153, 161, 161, 161, 161, 183, 183, 183, 183, 201, 201, 240, 240, 240, 240, 243, 243, 243, 243, 287, 287, 307, 307], "M": [26, 26, 45, 47, 50, 51, 52, 69, 74, 76, 82, 82, 83, 84, 85, 87, 89, 92, 97, 97, 127, 129, 134, 134, 137, 149, 153, 156, 176, 180, 200, 200, 201, 201, 212, 214, 242, 247, 248, 248, 249, 250, 272, 274, 287, 288, 292, 293], "L": [27, 27, 46, 46, 50, 50, 57, 57, 78, 78, 82, 82, 84, 84, 87, 87, 88, 88, 95, 95, 128, 128, 136, 136, 143, 143, 155, 155, 178, 178, 200, 200, 201, 201, 213, 213, 245, 245, 248, 248, 250, 250, 273, 273, 288, 288, 292, 292]}, "dispersion_cm-1": {"(ζ, 0, 0)": {"ζ = 0": [0, 0, 0, 36, 38, 44, 44, 53, 53, 67, 67, 74, 88, 88, 90, 90, 91, 95, 124, 134, 135, 135, 136, 136, 147, 157, 160, 160, 164, 164, 183, 183, 185, 185, 201, 201, 239, 239, 243, 243, 243, 243, 244, 244, 286, 288, 305, 309], "ζ = 1/4*": [24, 29, 40, 42, 49, 52, 52, 60, 62, 71, 71, 79, 84, 86, 87, 90, 90, 93, 100, 108, 128, 131, 134, 135, 151, 156, 156, 160, 168, 174, 192, 193, 193, 194, 206, 207, 241, 243, 245, 245, 246, 247, 255, 256, 289, 290, 299, 302], "ζ = 1/2": [26, 26, 45, 47, 50, 51, 52, 69, 74, 76, 82, 82, 83, 84, 85, 87, 89, 92, 97, 97, 127, 129, 134, 134, 137, 149, 153, 156, 176, 180, 200, 200, 201, 201, 212, 214, 242, 247, 248, 248, 249, 250, 272, 274, 287, 288, 292, 293]}, "(ζ, ζ, 0)": {"ζ = 0": [0, 0, 0, 36, 38, 44, 44, 53, 53, 67, 67, 74, 88, 88, 90, 90, 91, 95, 124, 134, 135, 135, 136, 136, 147, 157, 160, 160, 164, 164, 183, 183, 185, 185, 201, 201, 239, 239, 243, 243, 243, 243, 244, 244, 286, 288, 305, 309], "ζ = 1/3*": [24, 27, 42, 42, 46, 46, 58, 58, 78, 78, 84, 85, 85, 86, 86, 86, 89, 89, 96, 96, 131, 134, 134, 137, 137, 145, 152, 152, 177, 184, 200, 201, 204, 204, 214, 214, 247, 247, 247, 249, 250, 250, 276, 278, 284, 284, 293, 293], "ζ = 1/2": [26, 26, 45, 47, 50, 51, 52, 69, 74, 76, 82, 82, 83, 84, 85, 87, 89, 92, 97, 97, 127, 129, 134, 134, 137, 149, 153, 156, 176, 180, 200, 200, 201, 201, 212, 214, 242, 247, 248, 248, 249, 250, 272, 274, 287, 288, 292, 293]}, "(0, 0, ζ)": {"ζ = 0": [0, 0, 0, 36, 38, 44, 44, 53, 53, 67, 67, 74, 88, 88, 90, 90, 91, 95, 124, 134, 135, 135, 136, 136, 147, 157, 160, 160, 164, 164, 183, 183, 185, 185, 201, 201, 239, 239, 243, 243, 243, 243, 244, 244, 286, 288, 305, 309], "ζ = 1/4*": [13, 13, 20, 35, 37, 37, 40, 58, 58, 67, 67, 68, 88, 88, 89, 89, 90, 94, 126, 133, 135, 135, 136, 136, 149, 156, 160, 160, 163, 163, 183, 183, 184, 184, 201, 201, 239, 239, 242, 242, 243, 243, 244, 244, 287, 288, 306, 308], "ζ = 1/2": [25, 25, 25, 25, 31, 31, 52, 52, 64, 64, 64, 64, 89, 89, 89, 89, 91, 91, 130, 130, 135, 135, 135, 135, 153, 153, 161, 161, 161, 161, 183, 183, 183, 183, 201, 201, 240, 240, 240, 240, 243, 243, 243, 243, 287, 287, 307, 307]}}, "density_of_states": {"bin_width_cm-1": 20, "percent_of_modes": [0, 5, 10, 7, 18, 1, 9, 7, 4, 7, 6, 0, 14, 3, 7, 1]}, "mean_frequency_cm-1": 151, "mean_frequency_by_element_cm-1": {"Ba": 73, "Al": 197}, "debye_temperature_of_the_mean_frequency_K": 289, "widest_gap_cm-1": 24, "branch_groups": [{"branches": 36, "range_cm-1": [0, 215], "kinetic_energy_percent": {"Al": 50, "Ba": 50}}, {"branches": 12, "range_cm-1": [239, 309], "kinetic_energy_percent": {"Al": 100}}], "zero_point_energy_meV_per_atom": 28.1, "vibrational_free_energy_meV_per_atom": {"50 K": 27, "100 K": 21, "200 K": -2, "298 K": -37, "600 K": -186, "1000 K": -443}, "vibrational_entropy_J_per_K_mol_atoms": {"50 K": 6.2, "100 K": 15.3, "200 K": 29.1, "298 K": 38.2, "600 K": 55.1, "1000 K": 67.8}, "isochoric_heat_capacity_J_per_K_mol_atoms": {"50 K": 9.4, "100 K": 16.9, "200 K": 22.2, "298 K": 23.6, "600 K": 24.6, "1000 K": 24.8}, "isochoric_specific_heat_at_298_K_J_per_g_K": 0.345, "mean_on_site_force_constant_N_per_m": {"Ba": 52, "Al": 69}, "rms_displacement_along_one_axis_at_298_K_Å": {"Ba": 0.138, "Al": 0.121}, "rms_displacement_along_one_axis_at_0_K_Å": {"Ba": 0.046, "Al": 0.062}, "rms_displacement_by_axis_at_298_K_Å": {"Ba": {"c": 0.172, "perpendicular to c": 0.118}, "Al": {"c": 0.122, "perpendicular to c": 0.12}}}, "ground_state": {"method": "r²SCAN", "program": "dft", "energy_above_hull_meV_per_atom": 4, "magnetic_order": "none"}, "notes_on_the_results": {"notes": ["The zone's boundary is listed only where a wave doubles the cell. The softest mode there has 76% of its kinetic energy on Ba and 24% on Al, and moves the atoms mostly perpendicular to c."]}, "run_times": {"this_property": ["r²SCAN single point (16 atoms, 256 k-points): 21 s on 4 vCPUs (AMD EPYC).", "r²SCAN single point, 34 runs: from 16 s (16 atoms, 864 k-points) to 4.1 min (32 atoms, 432 k-points) on 16 vCPUs (AMD EPYC), summing to 50 min.", "phonopy, phonon spectrum and thermal properties from given force constants (16 atoms): 2 s on 4 vCPUs (AMD EPYC).", "phonopy, phonon density of states from given force constants (16 atoms): 2 s on 4 vCPUs (AMD EPYC).", "phonopy, phonon dispersion from given force constants (16 atoms): 2 s on 4 vCPUs (AMD EPYC).", "Together these used 13 vCPU-hours."]}}